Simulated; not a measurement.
{"formula": "Ge2TeSe", "space_group": "R3m", "property": "refractive index and optical absorption", "method": {"name": "r²SCAN+rVV10 by independent particles, moved to HSE06's gap, without excitons, local fields, phonons or spin–orbit coupling", "program": "dft", "known_error": "In our tests on 54 crystals with direct gaps over 1.2 eV, it missed the refractive index measured below the gap by 3% on average, while Abbe numbers were about a quarter too high, and absorption near the edge was often only half the measured."}, "notes": ["Local fields would lower the index and the absorption most for light polarised perpendicular to its layers. In our tests on four layered semiconductors, that index less the one within the layers was 0.2 to 0.6 too high, so a large birefringence may be half the real one, and a small one many times too small or of the wrong sign.", "Coordinates of k are in the reciprocal axes of the conventional cell.", "The remaining notes are on the crystal's structure and ground state.", "With spin–orbit coupling a gap in r²SCAN+rVV10 is usually too narrow, so it needn't be nearer the real one than the gap without."], "caution": "Some of these results are doubtful; see the notes after them.", "values": {"refractive_index_at_long_wavelengths": 3.99, "electronic_permittivity": 15.9, "refractive_index_at_589_nm": 4.59, "refractive_index_at_589_nm_by_polarisation": {"across c": 4.88, "along c": 4.0}, "birefringence_at_long_wavelengths": 0.125, "birefringence_at_589_nm": 0.877, "abbe_number": null, "onset_of_direct_absorption_at_1_per_μm_eV": 1.43, "onset_above_band_gap_eV": 0.98, "onset_of_direct_absorption_at_10_per_μm_eV": 1.58, "direct_absorption_at_589_nm_per_μm": 30, "efficiency_of_an_ideal_solar_cell_0.5_μm_thick_by_direct_absorption_percent": 5.2}, "structure": {"cell": {"a": 3.941, "c": 23.933}, "sites": [["Ge", "3a", 0, 0, 0], ["Ge", "3a", 0, 0, 0.17], ["Te", "3a", 0, 0, 0.5681], ["Se", "3a", 0, 0, 0.3864]], "relaxed_in": "r²SCAN+rVV10", "starting_structure": "a calculated one from the Alexandria database"}, "ground_state": {"method": "r²SCAN+rVV10", "program": "dft", "energy_above_hull_meV_per_atom": 85, "magnetic_order": "none"}, "notes_on_the_results": {"notes": ["Every transition is moved up by 0.26 eV, which makes the least direct gap 1.43 eV, as in HSE06. The band gap in HSE06 is 0.45 eV, and without phonons nothing is absorbed between the two.", "The transition across r²SCAN+rVV10's least direct gap, at a point near k = (0, 0.14, 1), is allowed: its Kane energy 2|p|²/m is 2.44 eV, as a mean over polarisations (2.0 across c and 3.3 along c).", "Up to 8 eV, the mean ε₂, smoothed, has a peak of 25 at 3.1 eV.", "Light of 589 nm lies above the direct gap, so the index there is the real part of a complex one, which we haven't tested and which can change fast with the wavelength. The mean index doesn't rise from 656 nm to 486, where it is 4.70 and 4.63, so it has no Abbe number.", "Sunlight (AM1.5G) offers 66.8 mA/cm² above the band gap of 0.45 eV, of which a film 500 nm thick on a mirror, with no reflection at its front, absorbs 31.2 by direct transitions. With only the radiative loss of a perfect absorber with that gap, a film's efficiency would be 5.2%. With so indirect a gap a real film also absorbs with a phonon's help, as silicon does, and could be far more efficient.", "Spin–orbit coupling, which is left out, narrows the least direct gap by 0.09 eV, and may move the onsets by as much. A solar cell's efficiency could be far from this one.", "The onsets share the error of HSE06's gap. In our tests on 27 semiconductors to which it gave under 1 eV, HSE06 missed the measured gap by 0.2 eV on average.", "The remaining notes are on the crystal's structure and ground state.", "Another structure of this formula, one from the Materials Project in space group R-3m, whose strongest bonds, judged by their lengths, form a three-dimensional network, lies 11 meV per atom below the crystal.", "In r²SCAN+rVV10, a gap as narrow as this crystal's is often half the real one, or less."]}, "run_times": {"this_property": ["HSE06 single point with band energies (4 atoms, 196 k-points, bands at 7 k-points): 25 s on 16 vCPUs (AMD EPYC).", "r²SCAN+rVV10 single point with independent-particle optics, 2 runs (4 atoms, 392 k-points): 19 s (1 k-point for the optics, 7 empty bands) and 85 s (20 empty bands) on 4 vCPUs (AMD EPYC).", "Together these used 14 vCPU-minutes."]}}